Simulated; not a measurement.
{"formula": "Al4SiC4", "space_group": "P6_3mc", "property": "point defect", "of": {"defect": "interstitial H"}, "method": {"name": "DD-RSH-CAM supercell at one k-point, with the atoms held where r²SCAN left them after a search in PBEsol, and corrected for its size", "program": "VASP 6.6.1, with our DFT code for the band gap and the permittivities, and pydefect 0.10.1 for the correction", "known_error": "Hydrogen's levels were 0.13 eV from measured ones on average in eight semiconductors."}, "notes": ["Charges from +1 to −1 were calculated, in a supercell of 126 atoms whose images lie 8.7 Å apart. There, at one mean-value k-point, away from Γ, VASP relaxed eleven defect structures with PBEsol, and then, with r²SCAN, the best at each charge that the defect held. A relaxation stops, often at its first step in the second functional, once it is predicted to gain under 4 meV more in the first or 8 meV in the second, and that gain is counted. One that runs out of steps may have up to 50 meV left. The size correction (after Kumagai and Oba) uses a static permittivity of 13.6 to 16.2 by axis.", "The exact exchange is cut off at 7.0 Å, the radius of a sphere of the supercell's volume, but the nearest images lie only 8.7 Å apart. A bond's or an ion's electrons spread over an Å or two, so they partly exchange with their own copies, which lowers the valence band, and can put a level in DD-RSH-CAM too high in the gap by perhaps 0.2 eV.", "Only its likeliest places were calculated, so a lower one may have been missed.", "The remaining notes are on the crystal's structure and ground state.", "The gap in r²SCAN is typically 20 to 30% too narrow, by our tests."], "caution": "Some of these results are doubtful; see the notes after them.", "structure": {"cell": {"a": 3.276, "c": 21.689}, "sites": [["Al", "2a", 0, 0, 0], ["Al", "2b", "1/3", "2/3", 0.0849], ["Al", "2b", "1/3", "2/3", 0.3035], ["Al", "2b", "1/3", "2/3", 0.8956], ["Si", "2a", 0, 0, 0.1858], ["C", "2a", 0, 0, 0.1], ["C", "2a", 0, 0, 0.3488], ["C", "2b", "1/3", "2/3", 0.2132], ["C", "2b", "1/3", "2/3", 0.9836]], "relaxed_in": "r²SCAN", "starting_structure": "a measured one from the Crystallography Open Database"}, "values": {"stable_charges": null, "transition_levels": null}, "ground_state": {"method": "r²SCAN", "program": "our DFT code", "energy_above_hull_meV_per_atom": 51, "magnetic_order": "none"}, "notes_on_the_results": {"notes": ["VASP then ran DD-RSH-CAM on two of the defect's structures and on the perfect cell, with the atoms held. Those are the states that were stable in r²SCAN or might become so, and the hybrid hasn't tested any other charge. The valence-band top is the perfect cell's highest level, moved by r²SCAN's step from its k-point to the true top, and the gap of 2.1 eV is DD-RSH-CAM's by our DFT code. DD-RSH-CAM's share of exact exchange falls from 100% at short range to 14% at long range, which is the inverse of the crystal's electronic permittivity, and is half way between at 0.4 Å.", "Its levels in DD-RSH-CAM aren't settled, since the exact exchange reaches too far for a supercell of this shape.", "Counting from the valence-band top, the study from r²SCAN's energies, in HSE06's gap of 1.9 eV, has (+1/−1) at 1.24 eV. That puts (+1/−1) 0.70 eV below HSE06's conduction-band bottom.", "These further numbers aren't settled. By DD-RSH-CAM's own states, at +1 and −1, (+1/−1) lies 0.66 eV below the conduction-band bottom.", "The remaining notes are on the crystal's structure and ground state.", "Learned potentials relaxed some other structures of this formula and put them higher, and DFT didn't calculate them, so one may still be lower."]}, "run_times": {"this_property": ["Our DFT code, r²SCAN DFPT permittivity and Born charges with their ground state (18 atoms, 128 k-points, further k-points of its own for the field's response): 15 s on 16 vCPUs (AMD EPYC).", "Our DFT code, RPA@r²SCAN dielectric matrix at one q-point with its ground state (18 atoms, 9 k-points, 841 empty bands, 150 eV screening cutoff): 30 s on 16 vCPUs (AMD EPYC).", "Our DFT code, DD-RSH-CAM single point (18 atoms, 128 k-points): 41 s on 16 vCPUs (AMD EPYC).", "Our DFT code, r²SCAN single point (18 atoms, 98 k-points): 9 s on 4 vCPUs (Intel Xeon).", "Our DFT code, HSE06 single point (18 atoms, 128 k-points): 42 s on 16 vCPUs (AMD EPYC).", "Our DFT code, r²SCAN single point with band energies (18 atoms, 162 k-points, bands at 4 k-points): 12 s on 4 vCPUs (AMD EPYC).", "Our DFT code, r²SCAN DFPT Γ-point phonons, permittivity and Born charges with their ground state (18 atoms, 128 k-points, further k-points of its own for the field's response): 30 s on 16 vCPUs (AMD EPYC).", "pydefect, finite-size charge corrections, 13 runs: 2 to 4 s each on 4 vCPUs (AMD EPYC), summing to 39 s.", "Its runs, timed or not, include those on the perfect crystal, and the semilocal search for the defect's structures."]}}